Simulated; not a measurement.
{"series": "Core levels after a step on hydroxylated wurtzite ZnO(0001), with 5.6 bridging OH per nm²: InL₃ binds at O–H and loses L as HL", "what_changes": "the ligand L", "about": "These values are gathered from the members' own records, and the series may have further members that aren't given here. A pair of members is compared in the methods that have both. The methods disagree on it if two put it in opposite orders, each by more than any stated margin, and it's otherwise too close to tell if one is within that margin. Signs are counted likewise. A percentage is null where the mean size is within the margin. Agreement between methods doesn't show that they're right.", "quantities": [{"quantity": "In 3d5/2 binding energy from the clean face's vacuum level, in eV", "methods_and_checks": ["Plane-wave PAW DFT in VASP 6.6.1, as the difference of total energies with and without a core hole, corrected on a surface for the hole's periodic images. Each functional takes the same structure, which r²SCAN+rVV10 in our DFT code relaxed, mostly from a learned potential's proposal. Each element's binding energies are tied to one measured line, so the functionals' agreement on their size shows little, and it's their changes between members that test them. The runs have a frozen core, and on our test molecules r²SCAN's 2p shifts of Al, Si, P and S were on average 6 to 7% larger than all-electron PySCF's, by up to 0.6 eV, and some metals' were off by as large a share or more. A small shift whose initial- and final-state parts nearly cancel can be off by a larger one. A member with unlike atoms of an element gives the sort that its note names. Unless the quantity names an element, that atom can be of another element from one member to the next, as the one that binds comes first. Outside metals each face has its own zero, its vacuum level, so a change of binding energy between faces includes that of their potentials, and spectra wouldn't show it as it stands. Members can differ in their site and coverage, and their own records have the known errors."], "members": [{"member": "Et", "note": "3d5/2 of In in C4H10In, bonded to 2 C, and to 2 O of the surface; its own record has a doubt; its sort is unchecked against measurements", "r²SCAN": 447.3, "HSE06": 447.31, "PBEsol": 447.27}, {"member": "NMe₂ (monomer)", "note": "3d5/2 of In in C4H12InN2, bonded to 2 N, and to 2 O of the surface; its own record has a doubt; its sort is unchecked against measurements", "r²SCAN": 446.97, "HSE06": 446.96, "PBEsol": 447.07}, {"member": "acac", "note": "3d5/2 of In in C10H14InO4, bonded to 4 O, and to 2 O of the surface; its own record has a doubt; its sort is unchecked against measurements", "r²SCAN": 447.77, "HSE06": 447.86, "PBEsol": 447.66}], "agreement": {"margin": 0.1, "all methods": {"on_each_member's_sign": {"agree": 3, "disagree": 0}, "on_each_pair's_order": {"agree": 3, "disagree": 0}}, "HSE06 against r²SCAN": {"on_each_member's_sign": {"agree": 3, "disagree": 0}, "on_each_pair's_order": {"agree": 3, "disagree": 0}, "mean_difference": 0.03, "mean_absolute_difference_as_percent_of_the_mean_size": 0.0, "mean_absolute_difference_in_changes_between_members_as_percent_of_their_mean_size": 12.5}, "PBEsol against r²SCAN": {"on_each_member's_sign": {"agree": 3, "disagree": 0}, "on_each_pair's_order": {"agree": 3, "disagree": 0}, "mean_difference": -0.0133, "mean_absolute_difference_as_percent_of_the_mean_size": 0.0, "mean_absolute_difference_in_changes_between_members_as_percent_of_their_mean_size": 26.2}}}, {"quantity": "C 1s binding energy from the clean face's vacuum level, in eV", "methods_and_checks": ["Plane-wave PAW DFT in VASP 6.6.1, as the difference of total energies with and without a core hole, corrected on a surface for the hole's periodic images. Each functional takes the same structure, which r²SCAN+rVV10 in our DFT code relaxed, mostly from a learned potential's proposal. Each element's binding energies are tied to one measured line, so the functionals' agreement on their size shows little, and it's their changes between members that test them. The runs have a frozen core, and on our test molecules r²SCAN's 2p shifts of Al, Si, P and S were on average 6 to 7% larger than all-electron PySCF's, by up to 0.6 eV, and some metals' were off by as large a share or more. A small shift whose initial- and final-state parts nearly cancel can be off by a larger one. A member with unlike atoms of an element gives the sort that its note names. Unless the quantity names an element, that atom can be of another element from one member to the next, as the one that binds comes first. Outside metals each face has its own zero, its vacuum level, so a change of binding energy between faces includes that of their potentials, and spectra wouldn't show it as it stands. Members can differ in their site and coverage, and their own records have the known errors."], "members": [{"member": "Et", "note": "1s of C in C4H10In, bonded to 2 H, C and In; its own record has a doubt; its sort is unchecked against measurements", "r²SCAN": 287.24, "HSE06": 287.31, "PBEsol": 287.34}, {"member": "NMe₂ (monomer)", "note": "1s of C in C4H12InN2, bonded to 3 H and N; the mean of 2 at 288.42 and 2 at 288.76 in r²SCAN; its own record has a doubt; its sort is unchecked against measurements", "r²SCAN": 288.59, "HSE06": 288.59, "PBEsol": 288.67}, {"member": "acac", "note": "1s of C in C10H14InO4, bonded to O and 2 C; its own record has a doubt; its sort is unchecked against measurements. Its energy was slow to settle, probably as electrons drifted into a level that the hole pulls down, so every functional's value may include some or all of that transfer. Its values, but for PBEsol's, are from a second start, which stops sooner, with less transfer of electrons, and where a transfer is real the first may be the better.", "HSE06": 290.82, "PBEsol": 290.43}]}, {"quantity": "shift from the substrate's own line, of a surface atom that the species has changed, in eV", "methods_and_checks": ["Plane-wave PAW DFT in VASP 6.6.1, as the difference of total energies with and without a core hole, corrected on a surface for the hole's periodic images. Each functional takes the same structure, which r²SCAN+rVV10 in our DFT code relaxed, mostly from a learned potential's proposal. Each element's binding energies are tied to one measured line, so the functionals' agreement on their size shows little, and it's their changes between members that test them. The runs have a frozen core, and on our test molecules r²SCAN's 2p shifts of Al, Si, P and S were on average 6 to 7% larger than all-electron PySCF's, by up to 0.6 eV, and some metals' were off by as large a share or more. A small shift whose initial- and final-state parts nearly cancel can be off by a larger one. A member with unlike atoms of an element gives the sort that its note names. Unless the quantity names an element, that atom can be of another element from one member to the next, as the one that binds comes first. Outside metals each face has its own zero, its vacuum level, so a change of binding energy between faces includes that of their potentials, and spectra wouldn't show it as it stands. Members can differ in their site and coverage, and their own records have the known errors."], "members": [{"member": "Et", "note": "1s of surface O bonded to 3 Zn, and to In of the species; its own record has a doubt; its sort is unchecked against measurements. Its polar slab has a field that, by a PBEsol test of one ending, lowers the top's lines against the substrate's own by roughly 0.2 eV, which can be most of a shift.", "r²SCAN": -0.88, "HSE06": -0.85, "PBEsol": -0.87}, {"member": "NMe₂ (monomer)", "note": "1s of surface O bonded to Zn, and to In of the species; its own record has a doubt; its sort is unchecked against measurements. Its polar slab has a field that, by a PBEsol test of one ending, lowers the top's lines against the substrate's own by roughly 0.2 eV, which can be most of a shift.", "r²SCAN": -1.69, "HSE06": -1.68, "PBEsol": -1.59}, {"member": "acac", "note": "1s of surface O bonded to 3 Zn, and to In of the species; its own record has a doubt; its sort is unchecked against measurements. Its polar slab has a field that, by a PBEsol test of one ending, lowers the top's lines against the substrate's own by roughly 0.2 eV, which can be most of a shift.", "r²SCAN": -0.69, "HSE06": -0.63, "PBEsol": -0.7}], "agreement": {"margin": 0.1, "all methods": {"on_each_member's_sign": {"agree": 3, "disagree": 0}, "on_each_pair's_order": {"agree": 3, "disagree": 0}}, "HSE06 against r²SCAN": {"on_each_member's_sign": {"agree": 3, "disagree": 0}, "on_each_pair's_order": {"agree": 3, "disagree": 0}, "mean_difference": 0.0333, "mean_absolute_difference_as_percent_of_the_mean_size": 3.1, "mean_absolute_difference_in_changes_between_members_as_percent_of_their_mean_size": 5.0}, "PBEsol against r²SCAN": {"on_each_member's_sign": {"agree": 3, "disagree": 0}, "on_each_pair's_order": {"agree": 3, "disagree": 0}, "mean_difference": 0.0333, "mean_absolute_difference_as_percent_of_the_mean_size": 3.7, "mean_absolute_difference_in_changes_between_members_as_percent_of_their_mean_size": 11.0}}}]}